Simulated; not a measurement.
{"formula": "Mg2HgCdSe4", "space_group": "I-42m", "property": "point defect", "of": {"defect": "In on Cd's site"}, "method": {"name": "DD-RSH-CAM supercell at one k-point, with the atoms held where r²SCAN+rVV10 left them after a search in PBEsol, and corrected for its size", "program": "VASP 6.6.1, with our DFT code for the band gap and the permittivities, and pydefect 0.10.1 for the correction", "known_error": "Seventeen donors' levels were 0.19 eV from measured ones on average, but the six deeper than 0.1 eV were 0.4 off and the worst 1.7."}, "notes": ["Charges from +1 to −1 were calculated, in a supercell of 48 atoms whose images lie 11.3 Å apart. There, at one mean-value k-point, away from Γ, VASP relaxed eleven defect structures with PBEsol, and then, with r²SCAN+rVV10, the best at each charge that the defect held. A relaxation stops, often at its first step in the second functional, once it is predicted to gain under 4 meV more in the first or 8 meV in the second, and that gain is counted. One that runs out of steps may have up to 50 meV left. The size correction (after Kumagai and Oba) uses a static permittivity of 9.5 to 10.3 by axis.", "Only the nearest neighbours are listed, so longer bonds may be left out.", "A shallow level's depth isn't the hybrid's own, since the model takes its mass and permittivity from the study in r²SCAN.", "The remaining notes are on the crystal's structure and ground state.", "The gap in r²SCAN+rVV10 is typically 20 to 30% too narrow, by our tests.", "With spin–orbit coupling a gap in r²SCAN+rVV10 is usually too narrow, so it needn't be nearer the real one than the gap without."], "values": {"host_band_gap_eV": 2.58, "stable_charges": [1, 0], "transition_levels": [{"charges": "+1/0", "above_valence_band_eV": 2.56, "below_conduction_band_eV": 0.02, "kind": "shallow donor"}]}, "structure": {"cell": {"a": 6.047, "c": 11.946}, "sites": [["Mg", "4d", 0, 0.5, 0.25], ["Hg", "2a", 0, 0, 0], ["Cd", "2b", 0, 0, 0.5], ["Se", "8i", 0.2481, 0.2481, 0.3686]], "relaxed_in": "r²SCAN+rVV10", "starting_structure": "a calculated one from the Alexandria database"}, "ground_state": {"method": "r²SCAN+rVV10", "program": "our DFT code", "energy_above_hull_meV_per_atom": 26, "magnetic_order": "none"}, "notes_on_the_results": {"notes": ["VASP then ran DD-RSH-CAM on three of the defect's structures and on the perfect cell, with the atoms held. Those are the states that were stable in r²SCAN or might become so, and the hybrid hasn't tested any other charge. The valence-band top is the perfect cell's highest level, moved by r²SCAN's step from its k-point to the true top, and the gap of 2.6 eV is DD-RSH-CAM's by our DFT code. These values leave out spin–orbit coupling, which narrows the ground state's gap by 0.11 eV. DD-RSH-CAM's share of exact exchange falls from 100% at short range to 17% at long range, which is the inverse of the crystal's electronic permittivity, and is half way between at 0.4 Å.", "As the Fermi level rises through the gap, the defect's charge goes from +1 to 0. (+1/0) is shallow: no deeper state of its electron was found, and a hydrogen-like model with a calculated band mass of 0.16 free-electron masses binds it by roughly 0.021 eV. No negative state was found to be stable in the gap (though the crossing (+1/−1) lies only 0.49 eV inside the conduction band).", "Counting from the valence-band top, the study from r²SCAN+rVV10's energies, in HSE06's gap of 2.0 eV, has (+1/0) shallow, about 0.021 eV from the conduction-band bottom by a hydrogen-like model.", "At a charge of +1, it has 4 Se at 2.59 Å, where Cd had 4 Se at 2.64 Å.", "At a charge of −1 the extra electrons spread widely from each of the search's usual starting structures that settled in PBEsol, whose conduction band lies too low. So three distorted starting structures were relaxed again at a k-point where that band lies 0.63 eV higher. The lowest structure that kept those electrons localised was relaxed in r²SCAN+rVV10 at the usual k-point, and kept them there too."]}, "run_times": {"this_property": ["Our DFT code, r²SCAN DFPT permittivity and Born charges with their ground state (8 atoms, 75 k-points, 7×7×7 k-mesh for the density and further k-points of its own for the field's response): 2.1 min on 4 vCPUs (Intel Xeon 6975P-C).", "Our DFT code, RPA@r²SCAN dielectric matrix at one q-point with its ground state (8 atoms, 4 k-points, 911 empty bands, 150 eV screening cutoff): 22 s on 16 vCPUs (AMD EPYC).", "Our DFT code, DD-RSH-CAM single point (8 atoms, 75 k-points): 65 s on 16 vCPUs (AMD EPYC).", "Our DFT code, DD-RSH-CAM's screened stand-in single point with band energies (8 atoms, 75 k-points, bands at 1 k-point): 64 s on 16 vCPUs (AMD EPYC).", "Our DFT code, r²SCAN single point, 2 runs (8 atoms): 9 s (75 k-points) and 14 s (200 k-points) on 4 vCPUs (AMD EPYC).", "Our DFT code, r²SCAN single point with band energies, 2 runs (8 atoms, 75 k-points): 8 s (bands at 3 k-points) and 26 s (bands at 49 k-points) on 4 vCPUs (AMD EPYC).", "Our DFT code, HSE06 single point with band energies (8 atoms, 75 k-points, bands at 1 k-point): 48 s on 16 vCPUs (AMD EPYC).", "Our DFT code, r²SCAN single point with band energies (8 atoms, 5×5×5 k-mesh, bands at 4 k-points): 7 s on 4 vCPUs (Intel Xeon 6975P-C).", "Our DFT code, r²SCAN DFPT Γ-point phonons, permittivity and Born charges with their ground state (8 atoms, 75 k-points, 7×7×7 k-mesh for the density and further k-points of its own for the field's response): 2.9 min on 4 vCPUs (Intel Xeon Platinum 8488C).", "pydefect, finite-size charge corrections, 18 runs: 2 to 3 s each on 4 vCPUs (AMD EPYC), summing to 37 s.", "Its runs, timed or not, include those on the perfect crystal, and the semilocal search for the defect's structures."]}}